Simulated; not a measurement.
{"formula": "Ni12Cu2Si7", "space_group": "P-6", "property": "orbital make-up of the electronic states", "method": {"name": "r²SCAN, with Löwdin's projections of the states", "program": "our DFT code", "known_error": "In our tests on 61 crystals, our DFT code and VASP agreed within 0.05 eV on a centre and 1 point on a share nine times in ten, but another choice of orbitals often changes a share by 10 to 60% of itself, and typically moves a centre by 0.1 eV, or by 0.3 for an early metal's d and 0.7 for a metal's p."}, "notes": ["Our DFT code projects the states on free atoms' orbitals, made orthogonal by Löwdin's method, and our own script averages over energy, so counts and shares are approximate.", "A shell's centre is the mean energy of the middle 80% of its filled states, over all its element's atoms, and its marks are the means around their 10% and 90% points. Its count includes its share of the bonds, so a formally empty shell has one too.", "Energies are from the Fermi level, and states are counted down to −12 eV, or −17 for Si 3p. A shell may have gaps between its marks, so its centre is a mean and needn't be a level. Weight in a distant band can pull a mark far out, and the centre too.", "Densities of states are of both spins, and are converged to about 5%, except beside narrow peaks and in dips. Those at the Fermi level are averaged over about 0.1 eV, so beside a steep edge they take in its tail.", "The rest of the states lies in shells that aren't named, such as most elements' outer s, or in no orbital, as between the atoms. Most metals' empty p shells aren't projected on, so their neighbours' counts and shares take in part of that weight."], "values": {"filled_shells": {"Ni 3d": {"electrons_per_atom": 8.9, "centre_eV": -2.35, "lower_mark_eV": -4.5, "upper_mark_eV": -0.9}, "Cu 3d": {"electrons_per_atom": 9.7, "centre_eV": -3.46, "lower_mark_eV": -4.8, "upper_mark_eV": -2.0}, "Si 3p": {"electrons_per_atom": 3.1, "centre_eV": -5.01, "lower_mark_eV": -8.5, "upper_mark_eV": -1.6}}, "states_at_the_fermi_level_per_eV_per_atom": 0.33, "mean_states_per_eV_per_atom_in_ranges_from_the_fermi_level": {"−1.5 to 0 eV": 1.05, "−0.3 to 0 eV": 0.42, "0 to 0.3 eV": 0.29, "0 to 1.5 eV": 0.3}, "shares_at_the_fermi_level_percent": {"Ni 3d": 63, "Si 3p": 21, "Cu 3d": 2, "the rest": 14}, "states_at_the_fermi_level_per_eV_per_atom_of_its_element": {"Ni 3d": 0.36, "Cu 3d": 0.071, "Si 3p": 0.21}}, "structure": {"cell": {"a": 9.948, "c": 2.681}, "sites": [["Ni", "3j", 0.1275, 0.4202, 0], ["Ni", "3j", 0.4092, 0.2442, 0], ["Ni", "3k", 0.0475, 0.7992, 0.5], ["Ni", "3k", 0.5129, 0.0981, 0.5], ["Cu", "1a", 0, 0, 0], ["Cu", "1d", "1/3", "2/3", 0.5], ["Si", "1e", "2/3", "1/3", 0], ["Si", "3j", 0.0847, 0.625, 0], ["Si", "3k", 0.2482, 0.0416, 0.5]], "relaxed_in": "r²SCAN", "starting_structure": "a calculated one from the Alexandria database"}, "ground_state": {"method": "r²SCAN", "program": "our DFT code", "energy_above_hull_meV_per_atom": 26, "magnetic_order": "none"}, "notes_on_the_results": {"notes": ["Within 1.5 eV of the Fermi level the density of states, per eV and atom and averaged over about 0.1 eV, is highest (2.28) at the lower end of that range. Within 1.5 eV of the Fermi level it is lowest (0.25) at +0.40 eV."]}, "run_times": {"this_property": ["Our DFT code, r²SCAN single point with density of states (21 atoms, 208 k-points, 1,536-point k-mesh for the density of states): 2.9 min on 16 vCPUs (Intel Xeon)."]}}